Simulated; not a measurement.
{"formula": "HfZr3Ge2C2", "space_group": "P3m1", "property": "band gap", "method": {"name": "HSE06, without phonons or spin–orbit coupling", "program": "dft", "known_error": "In our tests HSE06 closed several narrow gaps, of up to 0.3 eV, and an optical one of 0.75 eV. A zero can also be false where the real crystal has a lower symmetry."}, "structure": {"cell": {"a": 3.33, "c": 13.643}, "sites": [["Hf", "1a", 0, 0, 0], ["Zr", "1a", 0, 0, 0.3122], ["Zr", "1b", "1/3", "2/3", 0.4992], ["Zr", "1b", "1/3", "2/3", 0.8152], ["Ge", "1a", 0, 0, 0.6574], ["Ge", "1b", "1/3", "2/3", 0.1548], ["C", "1c", "2/3", "1/3", 0.4055], ["C", "1c", "2/3", "1/3", 0.9108]], "relaxed_in": "r²SCAN", "starting_structure": "a calculated one from the Open Quantum Materials Database"}, "values": {"band_gap_eV": 0.0}, "ground_state": {"method": "r²SCAN", "program": "dft", "energy_above_hull_meV_per_atom": 64, "band_gap_eV": 0.0, "band_gap_with_spin_orbit_eV": 0.0, "magnetic_order": "none"}, "run_times": {"this_property": ["HSE06 single point with band energies (8 atoms, 144 k-points, bands at 6 k-points): 39 s on 16 vCPUs (AMD EPYC)."]}}